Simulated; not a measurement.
{"formula": "BaYTe2F", "space_group": "P4/mmm", "property": "effective masses", "method": {"name": "r²SCAN+rVV10 without spin–orbit coupling or phonons, as the bare bands' conductivity masses, averaged over each edge's carriers at 300 K", "program": "The DFT code and BoltzTraP2 26.3.1", "known_error": "In our tests against HSE06 with spin–orbit coupling, r²SCAN's mean masses were 8% off for the electrons of 12 semiconductors and 13% off for the holes of nine, which were mostly too light."}, "notes": ["A carrier's mass is the harmonic mean over directions.", "The distance to the next band is the least at one k-point, among the states within 0.1 eV of the edge.", "Spin–orbit coupling on its heavy atoms can change the masses markedly.", "The remaining notes are on the crystal's structure and ground state.", "Without spin–orbit coupling, a narrow gap in r²SCAN+rVV10 of a compound of Sb, Te, Hg or Tl can be too wide as well as too narrow."], "structure": {"cell": {"a": 6, "c": 4.368}, "sites": [["Ba", "1a", 0, 0, 0], ["Y", "1d", 0.5, 0.5, 0.5], ["Te", "2e", 0, 0.5, 0.5], ["F", "1c", 0.5, 0.5, 0]], "relaxed_in": "r²SCAN+rVV10", "starting_structure": "a calculated one from the Alexandria database"}, "values": {"electron_mass_mₑ": 0.3, "electron_masses_by_direction_mₑ": {"in the ab plane": 0.21, "along c": 1.7}, "electron_density_of_states_mass_mₑ": 0.41, "effective_density_of_conduction_states_at_300_K_per_cm3": 6.5e+18, "conduction_bottom_at": "Γ", "distance_to_the_next_conduction_band_eV": 0.27, "hole_mass_mₑ": 0.43, "hole_masses_by_direction_mₑ": {"in the ab plane": 0.68, "along c": 0.24}, "hole_density_of_states_mass_mₑ": 0.46, "effective_density_of_valence_states_at_300_K_per_cm3": 7.9e+18, "valence_top_at": "Γ", "distance_to_the_next_valence_band_eV": 0.44}, "ground_state": {"method": "r²SCAN+rVV10", "program": "dft", "energy_above_hull_meV_per_atom": 82, "magnetic_order": "none"}, "run_times": {"this_property": ["r²SCAN+rVV10 single point with band energies, 4 runs (5 atoms, 54 k-points): from 9 s (bands at 45 k-points) to 15 s (bands at 109 k-points) on 4 vCPUs (AMD EPYC), summing to 44 s.", "r²SCAN+rVV10 single point with band energies, 2 runs (5 atoms, 54 k-points, bands at 320 k-points): 7 to 8 s each on 16 vCPUs (AMD EPYC).", "BoltzTraP2, band interpolation and Boltzmann transport (5 atoms, 3 bands, 426 irreducible k-points): 13 s on 4 vCPUs (Intel Xeon).", "Together these used 7.8 vCPU-minutes."]}}